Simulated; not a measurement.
{"formula": "Zr2TiNiPd3As4", "space_group": "Pm", "property": "relaxed structure and formation energy", "method": {"name": "r²SCAN", "program": "dft", "known_error": "On compounds other than oxides and halides in our tests, it missed measured formation enthalpies by 0.06 eV per atom and volumes by 1.6% on average. Its competing phases and elements may have used any of our builds. Put on one zero, their energies agreed within 0.13 meV per atom in nine of ten, but about one magnetic run in fifty ended in another state."}, "notes": ["A learned potential took the relaxation's first steps, and DFT finished it. No distortion of lower symmetry was looked for, except any that an order of spins or orbitals brings, so the crystal may be unstable against one.", "The hull is built from a list of measured and predicted phases of these elements, in the same method. Most of those were relaxed by a learned potential and then loosely by DFT, which in a few left the potential's cell as it was.", "In our tests the cohesive energies of 22 transition metals missed by 0.4 eV per atom on average, and a compound carries its elements' errors in proportion.", "The states at the Fermi level are averaged over about 0.1 eV.", "A label such as Zr1 counts that element's sites, in the structure's order.", "The formation energy is relative to ω-Zr (lower in r²SCAN than its usual form), ω-Ti (lower in r²SCAN than its usual form), ferromagnetic fcc Ni, fcc Pd (ferromagnetic in r²SCAN, unlike the real metal; the moments lower that metal by about 10 meV per Pd atom) and black As (not its usual form).", "Our list of phases has no other structure of this formula, so none was compared."], "values": {"formation_energy_eV_per_atom": -0.856, "energy_above_hull_meV_per_atom": 19, "cohesive_energy_eV_per_atom": 4.9, "band_gap_eV": 0.0, "states_at_fermi_level_per_eV_per_atom": 0.11, "unenhanced_sommerfeld_coefficient_mJ_per_K2_per_mol_of_atoms": 0.26, "density_g_per_cm3": 7.99, "volume_Å3_per_atom": 17.15, "magnetic_order": "none", "dimensions_of_bonding": 3, "is_polar": true, "nearest_neighbours_Å": {"Ni–As": 2.4, "Pd–As": 2.47, "Ti–As": 2.54, "Zr–As": 2.73}, "neighbours": {"Zr1": "5 As (1 at 2.73, 2 at 2.79 and 2 at 2.80 Å), 4 Pd (1 at 2.93, 2 at 2.97 and 1 at 3.20 Å), 2 Ni at 2.97 Å, 2 Ti at 3.31 and 3.42 Å and 2 Zr at 3.48 Å", "Zr2": "5 As (2 at 2.75, 1 at 2.87 and 2 at 2.90 Å), 5 Pd (1 at 2.88, 2 at 2.95 and 2 at 2.98 Å), 1 Ni at 3.10 Å and 2 Zr at 3.48 Å", "Ti": "5 As (1 at 2.54, 2 at 2.59 and 2 at 2.71 Å), 2 Ni at 2.92 Å, 4 Pd (2 at 3.00, 1 at 3.02 and 1 at 3.24 Å) and 2 Zr at 3.31 and 3.42 Å [1 more As at 3.64 Å]", "Ni": "4 As (2 at 2.40, 1 at 2.42 and 1 at 2.49 Å), 2 Pd at 2.89 Å, 2 Ti at 2.92 Å and 3 Zr (2 at 2.97 and 1 at 3.10 Å) [NiAs₄ tetrahedron, angles 91 to 119°]", "Pd1": "4 As (1 at 2.47, 2 at 2.50 and 1 at 2.51 Å), 2 Ni at 2.89 Å, 3 Zr (2 at 2.98 and 1 at 3.20 Å) and 1 Ti at 3.02 Å", "Pd2": "4 As (1 at 2.53, 2 at 2.60 and 1 at 2.81 Å), 2 Pd at 2.79 Å, 3 Zr (1 at 2.93 and 2 at 2.95 Å) and 1 Ti at 3.24 Å [PdAs₄ tetrahedron, uneven bonds, angles 95 to 118°]", "Pd3": "4 As (1 at 2.50, 2 at 2.52 and 1 at 2.76 Å), 2 Pd at 2.79 Å, 3 Zr (1 at 2.88 and 2 at 2.97 Å) and 2 Ti at 3.00 Å [PdAs₄ tetrahedron, uneven bonds, angles 97 to 119°]", "As1": "4 Pd (1 at 2.47, 2 at 2.52 and 1 at 2.81 Å), 1 Ti at 2.54 Å and 2 Zr at 2.90 Å", "As2": "2 Ni at 2.40 Å, 2 Pd at 2.51 and 2.53 Å and 3 Zr (1 at 2.73 and 2 at 2.75 Å)", "As3": "1 Ni at 2.49 Å, 3 Pd at 2.50 Å, 2 Ti at 2.71 Å and 3 Zr (2 at 2.79 and 1 at 2.87 Å)", "As4": "1 Ni at 2.42 Å, 2 Ti at 2.59 Å, 3 Pd (2 at 2.60 and 1 at 2.76 Å) and 2 Zr at 2.80 Å"}, "shortest_distances_of_other_pairs_Å": {"Ti–Ti": 3.83, "Ni–Ni": 3.83}, "lowest_mixture_of_other_formulas": [{"formula": "Zr3Pd4As4", "space_group": "Pm", "share_of_atoms": 0.667, "formation_energy_eV_per_atom": -0.934, "structure_is_from": "OQMD"}, {"formula": "Ti3Ni4As4", "space_group": "Pm", "share_of_atoms": 0.167, "formation_energy_eV_per_atom": -0.76, "structure_is_from": "OQMD"}, {"formula": "Ti3Ni2Pd2As4", "space_group": "Pm", "share_of_atoms": 0.167, "formation_energy_eV_per_atom": -0.757, "structure_is_from": "OQMD"}], "energy_above_that_mixture_meV_per_atom": 19}, "structure": {"cell": {"a": 6.466, "b": 3.832, "c": 7.618, "beta": 91.82}, "sites": [["Zr", "1a", 0, 0, 0], ["Zr", "1b", 0.0768, 0.5, 0.3772], ["Ti", "1a", 0.5045, 0, 0.8785], ["Ni", "1b", 0.6877, 0.5, 0.1278], ["Pd", "1a", 0.397, 0, 0.2607], ["Pd", "1a", 0.8959, 0, 0.6227], ["Pd", "1b", 0.1778, 0.5, 0.7485], ["As", "1a", 0.3255, 0, 0.5775], ["As", "1a", 0.7832, 0, 0.3011], ["As", "1b", 0.3073, 0.5, 0.0614], ["As", "1b", 0.7612, 0.5, 0.8185]], "relaxed_in": "r²SCAN", "before_relaxation": {"source": "a calculated one from the Open Quantum Materials Database", "space_group": "Pm", "cell": {"a": 6.482, "b": 3.856, "c": 7.67, "beta": 91.5}, "sites": [["Zr", "1a", 0, 0, 0], ["Zr", "1b", 0.0774, 0.5, 0.3745], ["Ti", "1a", 0.5056, 0, 0.8769], ["Ni", "1b", 0.6886, 0.5, 0.1281], ["Pd", "1a", 0.3975, 0, 0.2568], ["Pd", "1a", 0.8959, 0, 0.6229], ["Pd", "1b", 0.1822, 0.5, 0.7453], ["As", "1a", 0.3302, 0, 0.5746], ["As", "1a", 0.7835, 0, 0.3025], ["As", "1b", 0.3077, 0.5, 0.0578], ["As", "1b", 0.7633, 0.5, 0.8182]]}}, "notes_on_the_results": {"notes": ["Through its 5 As, Zr1 shares edges with 4 Zr, 2 Ti, 2 Ni and 4 Pd, and corners with 4 Ti, 2 Ni and 6 Pd. Through its 5 As, Zr2 shares edges with 4 Zr, 1 Ni and 5 Pd, and corners with 4 Ti, 3 Ni and 5 Pd. Through its 5 As, Ti shares edges with 2 Zr, 2 Ti, 2 Ni and 4 Pd, and corners with 8 Zr and 8 Pd. Through its 4 As, Ni shares edges with 3 Zr, 2 Ti and 2 Pd, and corners with 5 Zr, 2 Ni (Ni–As–Ni 106°) and 6 Pd. Through its 4 As, Pd1 shares edges with 3 Zr, 1 Ti and 2 Ni, and corners with 5 Zr, 3 Ti and 8 Pd (Pd–As–Pd 100 to 130°). Through its 4 As, Pd2 shares edges with 3 Zr, 1 Ti and 2 Pd, and corners with 3 Zr, 3 Ti, 4 Ni and 4 Pd (Pd–As–Pd 95 to 112°). Through its 4 As, Pd3 shares edges with 3 Zr, 2 Ti and 2 Pd, and corners with 3 Zr, 2 Ti, 2 Ni and 6 Pd (Pd–As–Pd 99 to 130°).", "No lower state came from starting with parallel or opposed spins.", "It has no gap, as the valence and conduction bands overlap, by at least 0.34 eV."]}, "run_times": {"relaxation_and_ground_state": ["The learned potential PET-OMat, first guess at the structure, which DFT may not use (11 atoms): 8 s on 4 vCPUs (AMD EPYC).", "r²SCAN single point, 3 runs (11 atoms): from 24 s (192 k-points, light settings) to 31 s (54 k-points, spin-polarised) on 4 vCPUs (AMD EPYC), summing to 79 s.", "r²SCAN single point, 8 runs: from 13 s (11 atoms, 192 k-points, spin-polarised, light settings) to 35 s (22 atoms, 96 k-points, spin-polarised, light settings) on 16 vCPUs (AMD EPYC), summing to 3.4 min.", "r²SCAN relaxation (11 atoms, 200 k-points, 5 steps): 22 s on 16 vCPUs (AMD EPYC).", "r²SCAN single point with band energies, 3 runs (11 atoms, 240 k-points): from 14 s (bands at 30 k-points) to 60 s (bands at 1,108 k-points) on 16 vCPUs (AMD EPYC), summing to 1.8 min.", "r²SCAN single point with band energies (11 atoms, 240 k-points, bands at 10 k-points): 38 s on 4 vCPUs (AMD EPYC).", "Together these used 97 vCPU-minutes."]}}